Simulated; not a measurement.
{"formula": "ThCu2P2", "space_group": "P-3m1", "property": "electronic permittivity and Born charges", "method": {"name": "HSE06 perturbation theory, with the ions held, on the structure from r²SCAN", "program": "dft", "known_error": "In our tests of HSE06 on 19 crystals without moments, the electronic permittivity was typically 2% from the measured one, and at worst 35% too low."}, "notes": ["The indices and the reflectance, at normal incidence, hold well below the gap and above the vibrations, and the polarisability is by Clausius and Mossotti's relation. A single permittivity is a mean over directions, and the single index and the reflectance follow from the mean electronic permittivity. The principal indices are listed lowest first, and the birefringence is their spread.", "Tensors have x along a and y in the plane of a and b, and a Born tensor is that of the atom at its site's listed position, with a row for each direction of the field.", "The structure's stability wasn't tested in HSE06.", "The values leave out spin–orbit coupling.", "The remaining notes are on the crystal's structure and ground state.", "A real form can lie above another if it is made at high pressure or temperature. DFT can also misrank two forms, as r²SCAN puts rutile above anatase, and hcp Co above bcc."], "caution": "Some of these results are doubtful; see the notes after them.", "values": {"electronic_permittivity": 18.0, "refractive_index": 4.24, "principal_refractive_indices": [4.102, 4.102, 4.506], "birefringence": 0.404, "reflectance_below_the_gap": 0.382, "electronic_polarisability_Å3_per_formula_unit": 18.3, "electronic_permittivity_tensor": [[16.8, 0, 0], [0, 16.8, 0], [0, 0, 20.3]], "born_charges_e": [{"site": "Th", "mean": 5.73, "tensor": [[5.72, 0, 0], [0, 5.72, 0], [0, 0, 5.74]]}, {"site": "Cu", "mean": 0.29, "tensor": [[0.31, 0, 0], [0, 0.31, 0], [0, 0, 0.25]]}, {"site": "P", "mean": -3.15, "tensor": [[-3.17, 0, 0], [0, -3.17, 0], [0, 0, -3.12]]}]}, "structure": {"cell": {"a": 4.008, "c": 6.491}, "sites": [["Th", "1a", 0, 0, 0], ["Cu", "2d", "1/3", "2/3", 0.3642], ["P", "2d", "1/3", "2/3", 0.7312]], "relaxed_in": "r²SCAN", "starting_structure": "a measured one from the Crystallography Open Database"}, "ground_state": {"method": "r²SCAN", "program": "dft", "energy_above_hull_meV_per_atom": 27, "magnetic_order": "none"}, "notes_on_the_results": {"notes": ["Where the gap without exact exchange is narrow or closed, as it is here, HSE06's electronic permittivity can be far off.", "The remaining notes are on the crystal's structure and ground state.", "The crystal lies 27 meV per atom above another structure of this formula, one from Alexandria in space group Pnma.", "In r²SCAN, a gap as narrow as this crystal's is often half the real one, or less."]}, "run_times": {"this_property": ["HSE06 single point (5 atoms, 144 k-points): 12 s on 16 vCPUs (AMD EPYC).", "HSE06 DFPT permittivity and Born charges with their ground state (5 atoms, 144 k-points, 1,568-point non-uniform k-mesh for the field's response in a reduced basis, 18-point k-mesh for the exact exchange in that response): 8.8 min on 16 vCPUs (AMD EPYC).", "Together these used 2.4 vCPU-hours."]}}